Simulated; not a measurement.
{"formula": "HfGeO4", "space_group": "I4_1/a", "property": "relaxed structure and ground state", "method": {"name": "AM05", "program": "VASP 6.6.1", "in_general": "The crystal is relaxed with density functional theory in VASP, a plane-wave PAW code, using AM05, a GGA functional, with spin. DFT starts from a learned potential's guess (PET-MAD or PET-OMat) where that lies near the starting structure, and from the starting structure too where the guess goes far. A few collinear magnetic orders are tried wherever a moment survives, and the relaxation keeps the starting symmetry unless such an order lowers it. All this is at 0 K, for perfectly ordered crystals, without zero-point energy, spin–orbit coupling, a Hubbard U or long-range dispersion forces. VASP gives the energies, forces and stresses, and our own optimiser moves the atoms and the cell, with the stress corrected for the finite cutoff."}, "structure": {"origin_choice": 2, "cell": {"a": 4.848, "c": 10.484}, "sites": [["Hf", "4a", 0, 0.25, 0.125], ["Ge", "4b", 0, 0.25, 0.625], ["O", "16f", 0.1738, 0.0187, 0.2924]], "relaxed_in": "AM05", "starting_structure": "a measured one from the Crystallography Open Database", "before_relaxation": {"space_group": "I4_1/a", "origin_choice": 2, "cell": {"a": 4.862, "c": 10.497}, "sites": [["Hf", "4a", 0, 0.25, 0.125], ["Ge", "4b", 0, 0.25, 0.625], ["O", "16f", 0.1739, 0.0178, 0.2919]]}}, "values": {"volume_Å3_per_atom": 10.27, "density_g_per_cm3": 8.49, "band_gap_eV": 4.28, "least_direct_gap_eV": 4.4, "magnetic_order": "none"}, "measured": ["Measured at an unlisted temperature: a = 4.862 Å and c = 10.497 Å (Ennaciri et al., Journal of the Less Common Metals, 1986; COD 1001684). The relaxed volume is 0.7% smaller. In the measured cell, the relaxed fractional coordinates put every atom within 0.01 Å of its measured place."], "notes_on_the_results": {"notes": ["Relaxed HfGeO₄: space group I4_1/a, 12 atoms in the primitive cell, 10.27 Å³ per atom, 8.49 g/cm³", "Neighbours: Hf has 8 O (4 at 2.12 and 4 at 2.25 Å) [HfO₈ triangular dodecahedron]. Ge has 4 O at 1.78 Å [GeO₄ tetrahedron, angles 104 to 122°]. O has 1 Ge at 1.78 Å and 2 Hf at 2.12 and 2.25 Å. The shortest Hf–Ge distance is 3.43 Å, Hf–Hf 3.57 Å and Ge–Ge 3.57 Å.", "Elemental O couldn't be calculated in AM05, so there is no formation energy.", "Magnetism: no moments survive from a start with parallel spins.", "Band gap (AM05): 4.28 eV, indirect, from Γ to a point near k = (0.58, 0.14, 0.01). The least direct gap is 4.40 eV, at a point near k = (0.6, 0.12, 0.02). Here k is in the reciprocal axes of the conventional cell."]}, "run_times": {"this_calculation": ["VASP, AM05 single point, 2 runs (12 atoms): 52 s (144 k-points) and 55 s (36 k-points, spin-polarised, light settings) on 16 vCPUs (AMD EPYC).", "The learned potential PET-OMat, finite-difference Hessian to precondition DFT's relaxation (12 atoms): 8 s on 4 vCPUs (AMD EPYC).", "VASP, AM05 relaxation (12 atoms, 36 k-points, 3 steps): 1.7 min on 16 vCPUs (AMD EPYC).", "VASP, AM05 single point with band energies (12 atoms, 75 k-points, bands at 130 k-points): 1.7 min on 16 vCPUs (AMD EPYC).", "Together these used 83 vCPU-minutes."]}}